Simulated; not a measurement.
{"formula": "Y8PdZn2", "space_group": "C2/m", "property": "Bader charges", "method": {"name": "r²SCAN, with Bader's analysis of the density", "program": "our DFT code", "known_error": "In our tests on over 100 crystals, our DFT code's and VASP's mean charges of an element differed by 0.01 e in the median, and by about 0.3 e at most, in perchlorates, where our DFT code's match a calculation with all the electrons."}, "notes": ["Sites are numbered by element in the order of the structure's list, and are given only where an element's atoms differ by 0.05 e or more.", "A Bader charge is not an oxidation state: in a salt it's usually smaller, and in an alloy it also counts how the atoms share the space.", "Our own script averages the atoms' charges, and gives any maximum of the density on a bond between two like atoms of a non-metal or metalloid to those atoms.", "Electrons between the atoms, as in an electride, count as an atom's unless the density has a maximum there."], "caution": "The crystal's structure or ground state is in some doubt; see the notes after the results.", "values": {"mean_charges_e": {"Y": 1.01, "Pd": -3.03, "Zn": -2.54}, "charges_of_unlike_sites_e": {"Y1": 0.7, "Y2": 1.25, "Y3": 1.03, "Y4": 1.08}, "mean_basin_volumes_Å3": {"Y": 22.7, "Pd": 41.8, "Zn": 37.5}}, "structure": {"cell": {"a": 17.789, "b": 5.113, "c": 6.767, "beta": 104.31}, "sites": [["Y", "4i", 0.0892, 0, 0.4447], ["Y", "4i", 0.1622, 0, 0.9708], ["Y", "4i", 0.2976, 0, 0.6731], ["Y", "4i", 0.4703, 0, 0.2173], ["Pd", "2a", 0, 0, 0], ["Zn", "4i", 0.3108, 0, 0.2648]], "relaxed_in": "r²SCAN", "starting_structure": "a calculated one from the Alexandria database"}, "ground_state": {"method": "r²SCAN", "program": "our DFT code", "energy_above_hull_meV_per_atom": 64, "magnetic_order": "ferromagnetic", "kind_of_order_is_decided_in_this_method": false}, "notes_on_the_results": {"notes": ["The remaining notes are on the crystal's structure and ground state.", "The magnetic order is undecided, since a rougher run with opposed spins, which are slight within the atomic spheres, ended near or below parallel spins and wasn't followed up. DFT often gives a metal weak moments that the real one lacks, so this one's may not be real."]}, "run_times": {"this_property": ["Our DFT code, r²SCAN single point with Bader charges (11 atoms, 320 k-points, spin-polarised): 91 s on 16 vCPUs (Intel Xeon)."]}}